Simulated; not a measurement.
{"formula": "Ga8Al", "space_group": "P-1", "property": "Bader charges", "method": {"name": "r²SCAN, with Bader's analysis of the density", "program": "our DFT code", "known_error": "In our tests on over 100 crystals, our DFT code's and VASP's mean charges of an element differed by 0.01 e in the median, and by about 0.3 e at most, in perchlorates, where our DFT code's match a calculation with all the electrons."}, "notes": ["Sites are numbered by element in the order of the structure's list, and are given only where an element's atoms differ by 0.05 e or more.", "A Bader charge is not an oxidation state: in a salt it's usually smaller, and in an alloy it also counts how the atoms share the space.", "Our own script averages the atoms' charges, and gives any maximum of the density on a bond between two like atoms of a non-metal or metalloid to those atoms.", "Electrons between the atoms, as in an electride, count as an atom's unless the density has a maximum there."], "caution": "The crystal's structure or ground state is in some doubt; see the notes after the results.", "values": {"mean_charges_e": {"Ga": -0.07, "Al": 0.56}, "charges_of_unlike_sites_e": {"Ga1": -0.05, "Ga2": 0.03, "Ga3": -0.12, "Ga4": -0.15}, "mean_basin_volumes_Å3": {"Ga": 18.6, "Al": 14.6}}, "structure": {"cell": {"a": 2.737, "b": 7.921, "c": 7.78, "alpha": 77.19, "beta": 84.58, "gamma": 83.51}, "sites": [["Ga", "2i", 0.1528, 0.7002, 0.324], ["Ga", "2i", 0.6344, 0.6465, 0.6478], ["Ga", "2i", 0.566, 0.3246, 0.0137], ["Ga", "2i", 0.4617, 0.9863, 0.6774], ["Al", "1a", 0, 0, 0]], "relaxed_in": "r²SCAN", "starting_structure": "a calculated one from the Alexandria database"}, "ground_state": {"method": "r²SCAN", "program": "our DFT code", "energy_above_hull_meV_per_atom": 96, "magnetic_order": "none"}, "notes_on_the_results": {"notes": ["The remaining notes are on the crystal's structure and ground state.", "The crystal's relaxation moved far from the starting structure."]}, "run_times": {"this_property": ["Our DFT code, r²SCAN single point with Bader charges (9 atoms, 570 k-points): 19 s on 16 vCPUs (AMD EPYC)."]}}